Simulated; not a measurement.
{"series": "Guests in VC, on the V site", "what_changes": "the guest", "about": "These values are gathered from the members' own records, and the series may have further members that aren't given here. A pair of members is compared in the methods that have both. The methods disagree on it if two put it in opposite orders, each by more than any stated margin, and it's otherwise too close to tell if one is within that margin. Signs are counted likewise. A percentage is null where the mean size is within the margin. Agreement between methods doesn't show that they're right.", "quantities": [{"quantity": "the solution energy from the guest's element, with the replaced atom going to its own pure element, in eV", "methods_and_checks": ["The other methods are single points. These solution energies haven't been checked against measurements."]}, {"quantity": "the migration barrier of the guest and a vacancy as a pair, along the easiest direction, in eV"}, {"quantity": "the activation energy at a fixed concentration of vacancies, in eV", "methods_and_checks": ["The other methods are single points. In compounds, activation energies were on average 51% off the measured ones, and 9 of 10 were too high. That misses our mark for the values."]}, {"quantity": "the binding energy of the lowest pair of the guest and a vacancy, positive where they attract, in eV"}]}